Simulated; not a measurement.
{"formula": "Nb2Pd6Pt", "space_group": "C2/m", "property": "Bader charges", "method": {"name": "r²SCAN, with Bader's analysis of the density", "program": "our DFT code", "known_error": "In our tests on over 100 crystals, our DFT code's and VASP's mean charges of an element differed by 0.01 e in the median, and by about 0.3 e at most, in perchlorates, where our DFT code's match a calculation with all the electrons."}, "notes": ["Sites are numbered by element in the order of the structure's list, and are given only where an element's atoms differ by 0.05 e or more.", "A Bader charge is not an oxidation state: in a salt it's usually smaller, and in an alloy it also counts how the atoms share the space.", "Our own script averages the atoms' charges, and gives any maximum of the density on a bond between two like atoms of a non-metal or metalloid to those atoms.", "Electrons between the atoms, as in an electride, count as an atom's unless the density has a maximum there.", "The values leave out spin–orbit coupling."], "values": {"mean_charges_e": {"Nb": 1.47, "Pd": -0.36, "Pt": -0.77}, "charges_of_unlike_sites_e": {"Pd1": -0.48, "Pd2": -0.38, "Pd3": -0.23}, "mean_basin_volumes_Å3": {"Nb": 12.7, "Pd": 15.9, "Pt": 17.7}}, "structure": {"cell": {"a": 11.924, "b": 3.888, "c": 6.313, "beta": 108.59}, "sites": [["Nb", "4i", 0.4403, 0, 0.677], ["Pd", "4i", 0.1047, 0, 0.6633], ["Pd", "4i", 0.2211, 0, 0.3375], ["Pd", "4i", 0.3351, 0, 0.9982], ["Pt", "2a", 0, 0, 0]], "relaxed_in": "r²SCAN", "starting_structure": "a calculated one from the Alexandria database"}, "ground_state": {"method": "r²SCAN", "program": "our DFT code", "energy_above_hull_meV_per_atom": 56, "magnetic_order": "none"}, "repeats": [{"of": "Bader's analysis", "report": ["The program critic2 divided VASP's r²SCAN density of our DFT code's structure among the atoms by Bader's method.", "Bader charges, in e, as each element's mean: Nb +1.45, Pd −0.36 and Pt −0.75.", "Where an element's atoms differ, their charges by site are: Pd1 −0.47, Pd2 −0.37 and Pd3 −0.23."]}], "run_times": {"this_property": ["Our DFT code, r²SCAN single point with Bader charges (9 atoms, 720 k-points): 19 s on 16 vCPUs (AMD EPYC)."]}}